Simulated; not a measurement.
{"formula": "NiPO4", "space_group": "Cmcm", "property": "relaxed structure and formation energy", "method": {"name": "r²SCAN+U (U = 2.4 eV on Ni)", "program": "dft", "known_error": "On oxides and halides with a U in our tests, it missed measured formation enthalpies by 0.03 eV per atom and volumes by 1% on average. Its competing phases and elements may have used any of our builds. Put on one zero, their energies agreed within 0.13 meV per atom in nine of ten, but about one magnetic run in fifty ended in another state."}, "notes": ["A learned potential took the relaxation's first steps, and DFT finished it. No distortion of lower symmetry was looked for, except any that an order of spins or orbitals brings, so the crystal may be unstable against one.", "The hull is built from a list of measured and predicted phases of these elements, in the same method. Most of those were relaxed by a learned potential and then loosely by DFT, which in a few left the potential's cell as it was.", "The energies of the metals with a U, and of O₂, F₂ and Cl₂, each have a shift that is fitted to measured formation enthalpies.", "The states at the Fermi level are averaged over about 0.1 eV.", "A label such as O1 counts that element's sites, in the structure's order.", "The formation energy is relative to Ni's fitted energy, black P (measured enthalpies usually start from red P or else from white P, which lies higher) and O₂'s fitted energy.", "The relaxed crystal is itself among the listed phases, one from the Materials Project.", "r²SCAN+U can choose the wrong magnetic order, or give one to a crystal that really has none."], "caution": "Some of these results are doubtful; see the notes after them.", "values": {"formation_energy_eV_per_atom": -1.797, "energy_above_hull_meV_per_atom": 127, "band_gap_eV": 0.0, "states_at_fermi_level_per_eV_per_atom": 0.4, "unenhanced_sommerfeld_coefficient_mJ_per_K2_per_mol_of_atoms": 0.93, "density_g_per_cm3": 4.04, "volume_Å3_per_atom": 10.53, "magnetic_order": "ferromagnetic", "kind_of_order_is_decided_in_this_method": true, "net_moment_μB_per_formula_unit": 2.64, "dimensions_of_bonding": 3, "is_polar": false, "nearest_neighbours_Å": {"P–O": 1.54, "Ni–O": 1.95}, "neighbours": {"Ni": "6 O (2 at 1.95 and 4 at 2.06 Å) [NiO₆ octahedron, angles 80 to 100°]", "P": "4 O at 1.54 Å", "O1": "1 P at 1.54 Å and 1 Ni at 1.95 Å (P–O–Ni 132°)", "O2": "1 P at 1.54 Å and 2 Ni at 2.06 Å"}, "shortest_distances_of_other_pairs_Å": {"Ni–Ni": 3.13}, "lowest_mixture_of_other_formulas": [{"formula": "Ni2P2O7", "space_group": "P2_1/c", "share_of_atoms": 0.917, "formation_energy_eV_per_atom": -2.1, "structure_is_from": "the Materials Project"}, {"formula": "O2", "share_of_atoms": 0.083}], "energy_above_that_mixture_meV_per_atom": 127}, "structure": {"cell": {"a": 5.174, "b": 7.801, "c": 6.263}, "sites": [["Ni", "4a", 0, 0, 0], ["P", "4c", 0, 0.355, 0.25], ["O", "8f", 0, 0.2469, 0.0447], ["O", "8g", 0.2447, 0.4673, 0.25]], "relaxed_in": "r²SCAN+U (U = 2.4 eV on Ni)", "before_relaxation": {"source": "a calculated one from the Open Quantum Materials Database", "space_group": "Cmcm", "cell": {"a": 5.178, "b": 7.756, "c": 6.221}, "sites": [["Ni", "4a", 0, 0, 0], ["P", "4c", 0, 0.3591, 0.25], ["O", "8f", 0, 0.2522, 0.0405], ["O", "8g", 0.2457, 0.4722, 0.25]]}}, "notes_on_the_results": {"notes": ["Through its 6 O, Ni shares edges with 2 Ni, and corners with 6 P. Through its 4 O, P shares corners with 6 Ni.", "Learned potentials relaxed some other structures of this formula and put them higher, and DFT didn't calculate them. The nearest are in space groups P-1, P3_121 and Cc, and are estimated to lie about 70, 80 and 85 meV per atom higher.", "Occupations of the d shells' natural orbitals, out of 1 for each spin, with U = 2.4 eV on Ni: Ni, majority 1.00 × 3, 0.99, 0.96 and minority 1.00, 0.98, 0.88, 0.17, 0.14.", "The electrons with a U may settle in several states, and this is the lowest that a search found in this cell.", "The crystal comes out as a metal with its U, which suits insulators: a U favours moments, and an order of charges or orbitals that would open a gap can be missed."]}, "run_times": {"relaxation_and_ground_state": ["The learned potential PET-OMat, first guess at the structure, which DFT may not use (12 atoms): 9 s on 4 vCPUs (Intel Xeon).", "r²SCAN+U single point, 7 runs (12 atoms): from 12 s (48 k-points, spin-polarised, light settings) to 31 s (256 k-points, spin-polarised, light settings) on 4 vCPUs (Intel Xeon), summing to 2.4 min.", "r²SCAN+U single point, 10 runs (spin-polarised): from 12 s (24 atoms, 120 k-points, light settings) to 35 s (24 atoms, 360 k-points) on 16 vCPUs (Intel Xeon), summing to 3.5 min.", "r²SCAN+U search for the lowest filling of the orbitals, 2 runs (12 atoms, 3×3×3 k-mesh, spin-polarised, light settings): 42 to 57 s each on 4 vCPUs (Intel Xeon).", "r²SCAN+U relaxation, 3 runs: from 23 s (12 atoms, 320 k-points, 8 steps) to 37 s (12 atoms, 320 k-points, spin-polarised, 9 steps) on 16 vCPUs (Intel Xeon), summing to 86 s.", "r²SCAN+U single point with band energies (12 atoms, 768 k-points, bands at 301 k-points, spin-polarised): 28 s on 16 vCPUs (Intel Xeon).", "Together these used 1.7 vCPU-hours."]}}